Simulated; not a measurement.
{"formula": "NaTl2In3Br6", "space_group": "C2/m", "property": "electric field gradients and quadrupole couplings", "method": {"name": "r²SCAN+rVV10", "program": "dft", "known_error": "In our tests on 74 crystals, 83 quadrupole couplings of various elements lay typically 10% from the measured ones, and within 25% four times in five, though small ones can be far off."}, "notes": ["The gradients are for atoms at rest. Vzz is the tensor's principal value of largest size. A coupling is the size of eQVzz/h, for the isotope's tabulated quadrupole moment Q (Stone, IAEA, INDC(NDS)-0833, 2021). A site's number counts its element's sites in the structure's order.", "Spin–orbit coupling is left out, which can move the gradients at and beside Tl and In. In our tests it moved some heavy elements' by next to nothing, and Bi's in Bi₂Se₃ by over half.", "We haven't compared a gradient at Tl with measurement, so the known error doesn't cover it.", "The remaining notes are on the crystal's structure and ground state.", "Without spin–orbit coupling, the gap in r²SCAN+rVV10 of a halide of Tl or Pb is typically about 10% too narrow.", "With spin–orbit coupling a gap in r²SCAN+rVV10 is usually too narrow, so it needn't be nearer the real one than the gap without."], "structure": {"cell": {"a": 8.127, "b": 13.07, "c": 7.894, "beta": 107.17}, "sites": [["Na", "2a", 0, 0, 0], ["Tl", "4g", 0, 0.3406, 0], ["In", "2d", 0, 0.5, 0.5], ["In", "4h", 0, 0.1777, 0.5], ["Br", "4i", 0.2132, 0, 0.7282], ["Br", "8j", 0.2207, 0.1533, 0.2231]], "relaxed_in": "r²SCAN+rVV10", "starting_structure": "a calculated one from the Alexandria database"}, "values": {"sites": {"Na": {"Vzz_1e21_V_per_m2": 0.65, "asymmetry": 0.27, "isotope": "23Na", "quadrupole_coupling_size_MHz": 1.62, "highest_NQR_line_MHz": 0.822}, "Tl": {"Vzz_1e21_V_per_m2": -3.69, "asymmetry": 0.42}, "In1": {"Vzz_1e21_V_per_m2": -2.43, "asymmetry": 0.18, "isotope": "115In", "quadrupole_coupling_size_MHz": 45.3, "highest_NQR_line_MHz": 7.54}, "In2": {"Vzz_1e21_V_per_m2": 1.46, "asymmetry": 0.32, "isotope": "115In", "quadrupole_coupling_size_MHz": 27.2, "highest_NQR_line_MHz": 4.5}, "Br1": {"Vzz_1e21_V_per_m2": -3.17, "asymmetry": 0.14, "Vzz_axis": "along its bonds to In and Na", "isotope": "79Br", "quadrupole_coupling_size_MHz": 23.6, "highest_NQR_line_MHz": 11.9}, "Br2": {"Vzz_1e21_V_per_m2": -4.54, "asymmetry": 0.28, "Vzz_axis": "towards a neighbouring Na", "isotope": "79Br", "quadrupole_coupling_size_MHz": 33.9, "highest_NQR_line_MHz": 17.2}}}, "ground_state": {"method": "r²SCAN+rVV10", "program": "dft", "energy_above_hull_meV_per_atom": 53, "magnetic_order": "none"}, "notes_on_the_results": {"notes": ["By Löwdin's projections, Br1's p orbital along the axis of Vzz holds 1.85 electrons, and the two across it 1.77 each on average; Br2's p orbital along the axis of Vzz holds 1.86 electrons, and the two across it 1.78 each on average. These counts move charge from anions to cations, so they compare only between sites with like neighbours, and to about 0.03 electron. In our tests an imbalance of under 0.2 electron followed the gradient poorly."]}, "run_times": {"this_property": ["r²SCAN+rVV10 single point with electric field gradients (12 atoms, 96 k-points): 10 s on 16 vCPUs (Intel Xeon).", "r²SCAN+rVV10 single point (12 atoms, 96 k-points): 16 s on 16 vCPUs (Intel Xeon).", "Together these used 6.9 vCPU-minutes."]}}